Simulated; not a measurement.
{"formula": "LaPd4Ga8", "space_group": "I4/mmm", "property": "orbital make-up of the electronic states", "method": {"name": "r²SCAN, with Löwdin's projections of the states", "program": "our DFT code", "known_error": "In our tests on 61 crystals, our DFT code and VASP agreed within 0.05 eV on a centre and 1 point on a share nine times in ten, but another choice of orbitals often changes a share by 10 to 60% of itself, and typically moves a centre by 0.1 eV, or by 0.3 for an early metal's d and 0.7 for a metal's p."}, "notes": ["Our DFT code projects the states on free atoms' orbitals, made orthogonal by Löwdin's method, and our own script averages over energy, so counts and shares are approximate.", "A shell's centre is the mean energy of the middle 80% of its filled states, over all its element's atoms, and its marks are the means around their 10% and 90% points. Its count includes its share of the bonds, so a formally empty shell has one too.", "Energies are from the Fermi level, and states are counted down to −12 eV, or −17 for La 5d, Ga 4s and Ga 4p. A shell may have gaps between its marks, so its centre is a mean and needn't be a level. Weight in a distant band can pull a mark far out, and the centre too.", "Densities of states are of both spins, and are converged to about 5%, except beside narrow peaks and in dips. Those at the Fermi level are averaged over about 0.1 eV, so beside a steep edge they take in its tail.", "The rest of the states lies in shells that aren't named, such as most elements' outer s, or in no orbital, as between the atoms. Most metals' empty p shells aren't projected on, so their neighbours' counts and shares take in part of that weight.", "The d shell of La is wide enough to take in part of the neighbours' states, so its weight in the filled states and at the Fermi level can be too high.", "The f shell of La is empty in the free atom, so its count is mixed in from other states, and its weight in the filled states and at the Fermi level depends much on the projection."], "structure": {"cell": {"a": 8.883, "c": 5.514}, "sites": [["La", "2a", 0, 0, 0], ["Pd", "8f", 0.25, 0.25, 0.25], ["Ga", "8i", 0.3517, 0, 0], ["Ga", "8j", 0.276, 0.5, 0]], "relaxed_in": "r²SCAN", "starting_structure": "a calculated one from the Alexandria database"}, "values": {"filled_shells": {"La 5d": {"electrons_per_atom": 2.3, "centre_eV": -2.76, "lower_mark_eV": -7.3, "upper_mark_eV": -0.4}, "La 4f": {"electrons_per_atom": 0.2, "centre_eV": -2.25, "lower_mark_eV": -5.5, "upper_mark_eV": -0.3}, "Pd 4d": {"electrons_per_atom": 9.2, "centre_eV": -3.75, "lower_mark_eV": -5.7, "upper_mark_eV": -2.0}, "Ga 4s": {"electrons_per_atom": 1.1, "centre_eV": -6.71, "lower_mark_eV": -10.1, "upper_mark_eV": -1.7}, "Ga 4p": {"electrons_per_atom": 2.0, "centre_eV": -3.98, "lower_mark_eV": -8.6, "upper_mark_eV": -0.8}}, "states_at_the_fermi_level_per_eV_per_atom": 0.31, "mean_states_per_eV_per_atom_in_ranges_from_the_fermi_level": {"−1.5 to 0 eV": 0.39, "−0.3 to 0 eV": 0.29, "0 to 0.3 eV": 0.34, "0 to 1.5 eV": 0.36}, "shares_at_the_fermi_level_percent": {"Ga 4p": 41, "Pd 4d": 25, "La 5d": 15, "Ga 4s": 13, "La 4f": 2, "the rest": 5}, "states_at_the_fermi_level_per_eV_per_atom_of_its_element": {"La 5d": 0.59, "La 4f": 0.077, "Pd 4d": 0.25, "Ga 4s": 0.064, "Ga 4p": 0.2}}, "ground_state": {"method": "r²SCAN", "program": "our DFT code", "energy_above_hull_meV_per_atom": 80, "magnetic_order": "none"}, "notes_on_the_results": {"notes": ["Within 1.5 eV of the Fermi level the density of states, per eV and atom and averaged over about 0.1 eV, is highest (0.49) at the lower end of that range. Within 1.5 eV of the Fermi level it is lowest (0.28) at −0.20 eV."]}, "run_times": {"this_property": ["Our DFT code, r²SCAN single point with density of states (13 atoms, 8×8×8 k-mesh, 14×14×14 k-mesh for the density of states): 33 s on 16 vCPUs (AMD EPYC)."]}}